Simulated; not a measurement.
{"series": "Ions by the loss of X from Zn(AsH3)X2, in the gas", "what_changes": "the ligand X", "about": "These values are gathered from the members' own records, and the series may have further members that aren't given here. A pair of members is compared in the methods that have both. The methods disagree on it if two put it in opposite orders, each by more than any stated margin, and it's otherwise too close to tell if one is within that margin. Signs are counted likewise. A percentage is null where the mean size is within the margin. Agreement between methods doesn't show that they're right.", "quantities": [{"quantity": "the threshold at 0 K of dissociative attachment, with the electron on what is lost, in eV"}, {"quantity": "the threshold at 0 K of dissociative ionisation, in eV", "methods_and_checks": ["A threshold is the least energy that an electron has to bring for the parts at rest, with no barrier or resonance calculated, and a negative one means that the step gives out energy. Single points in PySCF, in a triple-zeta basis with diffuse functions (quadruple zeta for CCSD(T)), on ωB97X-D3(BJ) structures, with a shared spin–orbit shift and, unless the value is vertical, zero-point energy. A member may never have been made. Each ion has the lowest form that any start reached. Other isomers weren't searched for, and may lie lower. The check that follows covers only the members that are marked as within it. On 16 measured thresholds of dissociative ionisation (of halomethanes, three hydrides and three carbonyls), ωB97M-V is off by a mean of 0.25 eV (2.1%), which passes the limit of 3% that was set beforehand, as do its trends."], "members": [{"member": "e⁻ + ZnEt2(AsH3) → ZnEt(AsH3)⁺ + C2H5 + 2 e⁻ (X = Et)", "ωB97M-V": 8.26, "PBE0-D3(BJ)": 8.11, "r²SCAN-D4": 8.07, "B2GP-PLYP-D3(BJ)": 8.13, "CCSD(T)": 8.33}, {"member": "e⁻ + ZnCl2(AsH3) → ZnCl(AsH3)⁺ + Cl + 2 e⁻ (X = Cl)", "ωB97M-V": 10.76, "PBE0-D3(BJ)": 10.73, "r²SCAN-D4": 10.84, "B2GP-PLYP-D3(BJ)": 10.67, "CCSD(T)": 10.75}], "agreement": {"margin": 0.05, "all methods": {"on_each_member's_sign": {"agree": 2, "disagree": 0}, "on_each_pair's_order": {"agree": 1, "disagree": 0}}, "PBE0-D3(BJ) against ωB97M-V": {"on_each_member's_sign": {"agree": 2, "disagree": 0}, "on_each_pair's_order": {"agree": 1, "disagree": 0}, "mean_difference": -0.09, "mean_absolute_difference_as_percent_of_the_mean_size": 0.9, "mean_absolute_difference_in_changes_between_members_as_percent_of_their_mean_size": 4.8}, "r²SCAN-D4 against ωB97M-V": {"on_each_member's_sign": {"agree": 2, "disagree": 0}, "on_each_pair's_order": {"agree": 1, "disagree": 0}, "mean_difference": -0.055, "mean_absolute_difference_as_percent_of_the_mean_size": 1.4, "mean_absolute_difference_in_changes_between_members_as_percent_of_their_mean_size": 10.8}, "B2GP-PLYP-D3(BJ) against ωB97M-V": {"on_each_member's_sign": {"agree": 2, "disagree": 0}, "on_each_pair's_order": {"agree": 1, "disagree": 0}, "mean_difference": -0.11, "mean_absolute_difference_as_percent_of_the_mean_size": 1.2, "mean_absolute_difference_in_changes_between_members_as_percent_of_their_mean_size": 1.6}, "CCSD(T) against ωB97M-V": {"on_each_member's_sign": {"agree": 2, "disagree": 0}, "on_each_pair's_order": {"agree": 1, "disagree": 0}, "mean_difference": 0.03, "mean_absolute_difference_as_percent_of_the_mean_size": 0.4, "mean_absolute_difference_in_changes_between_members_as_percent_of_their_mean_size": 3.2}}}, {"quantity": "the threshold at 0 K of dissociative attachment, with the electron on what remains, in eV"}]}